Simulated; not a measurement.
{"formula": "OsAs2", "space_group": "Pnnm", "property": "electric field gradients and quadrupole couplings", "method": {"name": "r²SCAN", "program": "dft", "known_error": "These runs use's own PAW data, which differ from the ground state's."}, "notes": ["The gradients are for atoms at rest. Vzz is the tensor's principal value of largest size. A coupling is the size of eQVzz/h, for the isotope's tabulated quadrupole moment Q (Stone, IAEA, INDC(NDS)-0833, 2021).", "Spin–orbit coupling is left out, which can move the gradients at and beside Os. In our tests it moved some heavy elements' by next to nothing, and Bi's in Bi₂Se₃ by over half.", "We haven't compared a gradient at Os with measurement, so the known error doesn't cover it."], "values": {"sites": {"Os": {"Vzz_1e21_V_per_m2": 37.0, "asymmetry": 0.56, "Vzz_axis": "along c", "isotope": "189Os", "quadrupole_coupling_size_MHz": 769, "highest_NQR_line_MHz": 404}, "As": {"Vzz_1e21_V_per_m2": -16.6, "asymmetry": 0.46, "isotope": "75As", "quadrupole_coupling_size_MHz": 125, "highest_NQR_line_MHz": 64.5}}}, "structure": {"cell": {"a": 5.42, "b": 6.208, "c": 3.041}, "sites": [["Os", "2a", 0, 0, 0], ["As", "4g", 0.171, 0.3664, 0]], "relaxed_in": "r²SCAN", "starting_structure": "a measured one from the Crystallography Open Database"}, "ground_state": {"method": "r²SCAN", "program": "dft", "energy_above_hull_meV_per_atom": 0, "magnetic_order": "none"}, "notes_on_the_results": {"notes": ["By Löwdin's projections in the DFT code, Os's d orbitals hold 7.16 electrons, and dxy + dx²−y² − (dxz + dyz)/2 − dz² is +0.24, with z along the axis of Vzz. These counts move charge from anions to cations, so they compare only between sites with like neighbours, and to about 0.03 electron. A positive imbalance makes Vzz more positive, but uneven p orbitals, which aren't counted, often outweigh it.", "The remaining notes are on the crystal's structure and ground state.", "At its size, the gap in r²SCAN is typically 20 to 40% too narrow, by our tests, and can be under half the real one."]}, "run_times": {"this_property": ["r²SCAN single point with electric field gradients (6 atoms, 360 k-points): 21 s on 4 vCPUs (Intel Xeon).", "r²SCAN single point (6 atoms, 360 k-points): 8 s on 4 vCPUs (AMD EPYC).", "Together these used 1.9 vCPU-minutes."]}}